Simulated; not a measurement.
{"formula": "Cs3Ca4F12", "space_group": "Im-3m", "property": "electric field gradients and quadrupole couplings", "method": {"name": "r²SCAN", "program": "dft", "known_error": "In our tests on 74 crystals, none a known magnet or with a U, 83 quadrupole couplings lay typically 10% from the measured ones, but small ones can be far off, and in four salts with nearly degenerate d orbitals Fe's Mössbauer splittings were mostly 1.6 to 3 times too large."}, "notes": ["The gradients are for atoms at rest. Vzz is the tensor's principal value of largest size. A coupling is the size of eQVzz/h, for the isotope's tabulated quadrupole moment Q (Stone, IAEA, INDC(NDS)-0833, 2021).", "The gradients are those of the magnetic state, whose order, uneven filling of the orbitals or slight distortion can give a site a gradient or an asymmetry that the structure's symmetry forbids. Where it makes a site's atoms differ, the largest is given. An NQR line leaves out the hyperfine field of that order, which would split it.", "The remaining notes are on the crystal's structure and ground state.", "r²SCAN can give a metal moments that are too large, or that the real one lacks, and can choose the wrong order."], "caution": "Some of these results are doubtful; see the notes after them.", "structure": {"cell": {"a": 9.037}, "sites": [["Cs", "6b", 0, 0.5, 0.5], ["Ca", "8c", 0.25, 0.25, 0.25], ["F", "24h", 0, 0.258, 0.258]], "relaxed_in": "r²SCAN", "starting_structure": "a calculated one from the Alexandria database"}, "values": {"sites": {"Cs": {"Vzz_1e21_V_per_m2": 1.99, "asymmetry": 0.0, "isotope": "133Cs", "quadrupole_coupling_size_MHz": 0.165, "highest_NQR_line_MHz": 0.035}, "Ca": {"Vzz_1e21_V_per_m2": 1.08, "asymmetry": 0.0, "Vzz_axis": "along ⟨111⟩", "isotope": "43Ca", "quadrupole_coupling_size_MHz": 1.07, "highest_NQR_line_MHz": 0.229}, "F": {"Vzz_1e21_V_per_m2": 1.38, "asymmetry": 0.44}}}, "ground_state": {"method": "r²SCAN", "program": "dft", "energy_above_hull_meV_per_atom": 80, "magnetic_order": "ferromagnetic", "kind_of_order_is_decided_in_this_method": false}, "notes_on_the_results": {"notes": ["Among the atoms of Ca, Vzz lies along 4 different directions.", "At Cs and F, a coarser mesh of k-points may change the gradient by up to a quarter, or by 0.04 × 10²¹ V/m² where it is small.", "The remaining notes are on the crystal's structure and ground state.", "The magnetic order is undecided, since a rougher run with opposed spins, which are slight within the atomic spheres, ended near or below parallel spins and wasn't followed up.", "The crystal's carriers and moments are those of holes in its anions' p bands. A functional without exact exchange spreads such holes too far, and so can a hybrid on the same symmetric structure. A real crystal would probably trap them, on single anions or in bonds between two, and not be a magnetic metal."]}, "run_times": {"this_property": ["r²SCAN single point with electric field gradients, 2 runs (19 atoms, spin-polarised): 25 s (7×7×7 k-mesh) and 43 s (8×8×8 k-mesh) on 16 vCPUs (Intel Xeon)."]}}